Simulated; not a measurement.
{"formula": "AgTaP2O6(P2O7)", "space_group": "P2_12_12_1", "property": "relaxed structure and formation energy", "method": {"name": "r²SCAN", "program": "dft", "known_error": "On oxides and halides in our tests, it missed measured formation enthalpies by 0.07 eV per atom and volumes by 1% on average. Its competing phases and elements may have used any of our builds. Put on one zero, their energies agreed within 0.13 meV per atom in nine of ten, but about one magnetic run in fifty ended in another state."}, "notes": ["The values with spin–orbit coupling rest on a further run, with no atom moved. All the others leave it out.", "The hull is built from a list of measured and predicted phases of these elements, in the same method. Most of those were relaxed by a learned potential and then loosely by DFT, which in a few left the potential's cell as it was.", "In our tests the cohesive energies of 22 transition metals missed by 0.4 eV per atom on average, and a compound carries its elements' errors in proportion.", "A label such as P1 counts that element's sites, in the structure's order.", "The formation energy is relative to fcc Ag, bcc Ta, black P (measured enthalpies usually start from red P or else from white P, which lies higher) and O₂ molecules.", "Our list of phases has no other structure of this formula, so none was compared.", "r²SCAN puts Cu's and Ag's filled d levels too high, so such a compound's gap is typically 0.8 to 1.5 eV too narrow, and can close.", "With spin–orbit coupling a gap in r²SCAN is usually too narrow, so it needn't be nearer the real one than the gap without."], "caution": "Some of these results are doubtful; see the notes after them.", "structure": {"cell": {"a": 7.098, "b": 8.304, "c": 17.458}, "sites": [["Ag", "4a", 0.2084, 0.2131, 0.4794], ["Ta", "4a", 0.2293, 0.777, 0.7144], ["P", "4a", 0.0651, 0.808, 0.4249], ["P", "4a", 0.0866, 0.3975, 0.9246], ["P", "4a", 0.0993, 0.4002, 0.6611], ["P", "4a", 0.0995, 0.8465, 0.1711], ["O", "4a", 0.0066, 0.2805, 0.9893], ["O", "4a", 0.0147, 0.8413, 0.6476], ["O", "4a", 0.0733, 0.5694, 0.9426], ["O", "4a", 0.0766, 0.3008, 0.2818], ["O", "4a", 0.0708, 0.8527, 0.0878], ["O", "4a", 0.0825, 0.8274, 0.8043], ["O", "4a", 0.1063, 0.2673, 0.1239], ["O", "4a", 0.1073, 0.4109, 0.5775], ["O", "4a", 0.1301, 0.5595, 0.7053], ["O", "4a", 0.1593, 0.9622, 0.4118], ["O", "4a", 0.1749, 0.0024, 0.2085], ["O", "4a", 0.1995, 0.6556, 0.4149], ["O", "4a", 0.2426, 0.7118, 0.1989]], "relaxed_in": "r²SCAN", "before_relaxation": {"source": "a measured one from the Crystallography Open Database", "space_group": "P2_12_12_1", "cell": {"a": 7.065, "b": 8.255, "c": 17.41}, "sites": [["Ag", "4a", 0.2125, 0.2178, 0.4786], ["Ta", "4a", 0.2349, 0.7755, 0.715], ["P", "4a", 0.0694, 0.811, 0.4239], ["P", "4a", 0.0807, 0.3933, 0.9246], ["P", "4a", 0.1003, 0.4005, 0.6626], ["P", "4a", 0.1013, 0.8484, 0.1699], ["O", "4a", 0.004, 0.28, 0.9909], ["O", "4a", 0.024, 0.83, 0.6455], ["O", "4a", 0.068, 0.568, 0.9398], ["O", "4a", 0.074, 0.298, 0.284], ["O", "4a", 0.074, 0.854, 0.0871], ["O", "4a", 0.082, 0.835, 0.8015], ["O", "4a", 0.098, 0.274, 0.1265], ["O", "4a", 0.106, 0.415, 0.5794], ["O", "4a", 0.137, 0.557, 0.7071], ["O", "4a", 0.163, 0.964, 0.4113], ["O", "4a", 0.17, 0.007, 0.2082], ["O", "4a", 0.21, 0.658, 0.4133], ["O", "4a", 0.244, 0.716, 0.198]]}}, "values": {"formation_energy_eV_per_atom": -2.291, "energy_above_hull_meV_per_atom": 0, "cohesive_energy_eV_per_atom": 5.52, "band_gap_eV": 2.36, "gap_is_direct": true, "least_direct_gap_eV": 2.36, "density_g_per_cm3": 4.01, "volume_Å3_per_atom": 13.54, "magnetic_order": "none", "formation_energy_with_spin_orbit_eV_per_atom": -2.289, "band_gap_with_spin_orbit_eV": 2.18, "least_direct_gap_with_spin_orbit_eV": 2.18, "dimensions_of_bonding": 3, "is_polar": false, "nearest_neighbours_Å": {"P–O": 1.46, "Ta–O": 1.92, "Ag–O": 2.42}, "neighbours": {"Ag": "6 O at 2.42 to 2.70 Å [AgO₆ octahedron, uneven bonds, angles 74 to 126°; 1 more O at 3.17 Å]", "Ta": "6 O at 1.92 to 2.00 Å [TaO₆ octahedron, angles 86 to 96°]", "P1, P2, P3 and P4": "4 O at 1.46 to 1.60 Å", "O1, O12 and O13": "2 P at 1.59 to 1.60 Å (134 to 141° apart)", "O2, O4, O6, O7, O9 and O11": "1 P at 1.52 to 1.55 Å and 1 Ta at 1.92 to 2.00 Å (P–O–Ta 148 to 171°)", "O3 and O5": "1 P at 1.46 to 1.47 Å and 2 Ag at 2.47 to 2.70 Å", "O8 and O10": "1 P at 1.46 Å and 1 Ag at 2.42 to 2.48 Å (P–O–Ag 131 to 138°)"}, "shortest_distances_of_other_pairs_Å": {"Ag–Ag": 3.67}, "lowest_mixture_of_other_formulas": [{"formula": "Ag2Ta2(P2O7)3", "space_group": "P6_3/m", "share_of_atoms": 0.816, "formation_energy_eV_per_atom": -2.323, "structure_is_by_analogy": true}, {"formula": "P2O5", "space_group": "Pnma", "share_of_atoms": 0.184, "formation_energy_eV_per_atom": -2.118, "structure_is_from": "the Materials Project"}], "energy_above_that_mixture_meV_per_atom": -5}, "measured": ["Measured at an unlisted temperature: a = 7.065 Å, b = 8.255 Å and c = 17.410 Å (Neorganicheskie Materialy 34, 1208, 1998; COD 1509491). The relaxed volume is 1.3% larger. In the measured cell, the relaxed fractional coordinates put every atom within 0.12 Å of its measured place.", "Measured: volume 13.36 Å³/atom (diffraction)."], "notes_on_the_results": {"notes": ["DFT reaches this structure both by itself and after a learned potential has taken the relaxation's first steps. No distortion of lower symmetry was looked for, except any that an order of spins or orbitals brings, so the crystal may be unstable against one.", "Through its 6 O, Ag shares edges with 2 Ag, and corners with 6 P. Through its 6 O, Ta shares corners with 6 P. Through its 4 O, each P shares corners with 1 to 2 Ag, 1 to 2 Ta and 1 to 2 P (P–O–P 134 to 141°).", "The relaxed crystal is itself among the listed phases, one from the Materials Project, and the Materials Project or the COD lists a sample in its space group.", "No moments survive from a start with parallel spins.", "The band gap is direct, at Γ.", "Its band edges weren't searched for again with spin–orbit coupling, so its gap with that may be too wide."]}, "run_times": {"relaxation_and_ground_state": ["The learned potential PET-MAD, first guess at the structure, which DFT may not use (76 atoms): 40 s on 4 vCPUs (AMD EPYC).", "r²SCAN single point, 3 runs (76 atoms): from 40 s (12 k-points, spin-polarised) to 50 s (48 k-points) on 16 vCPUs (AMD EPYC), summing to 2.2 min.", "r²SCAN single point (76 atoms, 8 k-points): 40 s on 4 vCPUs (AMD EPYC).", "r²SCAN relaxation, 2 runs (76 atoms, 10 steps): 47 s (8 k-points) and 2.1 min (12 k-points) on 16 vCPUs (AMD EPYC).", "r²SCAN single point with band energies, 2 runs (76 atoms, 12 k-points): 50 s (bands at 11 k-points) and 97 s (bands at 36 k-points) on 16 vCPUs (AMD EPYC).", "r²SCAN+SOC single point with band energies (76 atoms, 8 k-points, bands at 11 k-points): 2.4 min on 16 vCPUs (AMD EPYC).", "Together these used 2.8 vCPU-hours."]}}